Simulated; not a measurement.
{"formula": "Cs2SeF6", "space_group": "P-3m1", "property": "Bader charges", "method": {"name": "r²SCAN, with Bader's analysis of the density", "program": "our DFT code", "known_error": "In our tests on over 100 crystals, our DFT code's and VASP's mean charges of an element differed by 0.01 e in the median, and by about 0.3 e at most, in perchlorates, where our DFT code's match a calculation with all the electrons."}, "notes": ["A Bader charge is not an oxidation state: in a salt it's usually smaller, and in an alloy it also counts how the atoms share the space.", "Our own script averages the atoms' charges, and gives any maximum of the density on a bond between two like atoms of a non-metal or metalloid to those atoms.", "The remaining notes are on the crystal's structure and ground state.", "The gap of a halide in r²SCAN is typically 25 to 35% too narrow, by our tests."], "values": {"mean_charges_e": {"Cs": 0.94, "Se": 2.31, "F": -0.7}, "mean_basin_volumes_Å3": {"Cs": 33.5, "Se": 9.6, "F": 15.8}}, "structure": {"cell": {"a": 6.271, "c": 5.029}, "sites": [["Cs", "2d", "1/3", "2/3", 0.298], ["Se", "1a", 0, 0, 0], ["F", "6i", 0.1497, 0.8503, 0.7854]], "relaxed_in": "r²SCAN", "starting_structure": "a calculated one from the Open Quantum Materials Database"}, "ground_state": {"method": "r²SCAN", "program": "our DFT code", "energy_above_hull_meV_per_atom": 0, "magnetic_order": "none"}, "run_times": {"this_property": ["Our DFT code, r²SCAN single point with Bader charges (9 atoms, 252 k-points): 13 s on 4 vCPUs (Intel Xeon)."]}}